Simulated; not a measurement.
{"formula": "Ba3Ag2S4", "space_group": "C2/m", "property": "Seebeck coefficient against doping and temperature", "of": {"carriers": "holes"}, "method": {"name": "Boltzmann equation at a constant relaxation time, on HSE06's bands with spin–orbit coupling, as our own script fitted them to its levels and r²SCAN's", "program": "The DFT code and BoltzTraP2 26.3.1", "known_error": "In our only tests with gaps over 1 eV in r²SCAN, on three oxides and TiCoSb, whose gaps reach 2.2 eV, it fell short of all 14 measured coefficients, typically by a third."}, "notes": ["BoltzTraP2 interpolated the bands from 250 k-points that symmetry leaves distinct, and misses further points near the edges by about 1 meV.", "Each mass is that of one parabolic band with as many holes and the same conductivity or Seebeck coefficient.", "The values without an axis are for grains of all orientations side by side. In so low a symmetry the axes are the conductivity's principal ones, which are found anew at each doping and temperature.", "While one sign of carrier conducts, the coefficient depends on how the relaxation time changes with energy, and not on its length. The second set of values has scattering in proportion to the density of states, which in doped crystals missed measurements by more, nearly always falling short, and sometimes had the wrong sign.", "Doping only moves the Fermi level in the static crystal's bands, which is crude at 10²¹ per cm³. Phonon drag and polarons are left out, and whether the crystal can be so doped or so heated isn't calculated.", "The remaining notes are on the crystal's structure and ground state.", "r²SCAN+rVV10 puts Cu's and Ag's filled d levels too high, so such a compound's gap is typically 0.6 to 1.1 eV too narrow, and can close."], "caution": "Some of these results are doubtful; see the notes after them.", "structure": {"cell": {"a": 14.461, "b": 4.246, "c": 9.272, "beta": 124.04}, "sites": [["Ag", "4i", 0.3161, 0, 0.625], ["Ba", "2a", 0, 0, 0], ["Ba", "4i", 0.3662, 0, 0.278], ["S", "4i", 0.0833, 0, 0.4015], ["S", "4i", 0.32, 0, 0.9065]], "relaxed_in": "r²SCAN+rVV10", "starting_structure": "a calculated one from the Alexandria database"}, "values": {"net_doping_per_cm3": [1e+18, 1e+19, 1e+20, 1e+21], "seebeck_coefficient_microvolt_per_K": {"300 K": [579, 382, 198, 77], "600 K": [694, 496, 302, 135], "900 K": [754, 556, 360, 177]}, "seebeck_coefficient_with_scattering_by_density_of_states_microvolt_per_K": {"300 K": [508, 311, 126, 37], "600 K": [616, 418, 226, 82], "900 K": [683, 485, 290, 120]}, "seebeck_coefficient_by_axis_microvolt_per_K": {"best conducting": {"300 K": [577, 381, 197, 74], "600 K": [688, 490, 296, 126], "900 K": [745, 547, 350, 166]}, "second": {"300 K": [559, 362, 174, 122], "600 K": [663, 466, 272, 180], "900 K": [780, 584, 397, 210]}, "third": {"300 K": [676, 479, 292, 39], "600 K": [773, 575, 376, 120], "900 K": [767, 567, 361, 181]}}, "conductivity_over_relaxation_time_1e18_per_ohm_m_s": {"300 K": [0.023, 0.23, 2.1, 13], "600 K": [0.016, 0.16, 1.5, 12], "900 K": [0.013, 0.13, 1.3, 11]}, "conductivity_over_relaxation_time_by_axis_1e18_per_ohm_m_s": {"best conducting": {"300 K": [0.05, 0.49, 4.5, 28], "600 K": [0.033, 0.33, 3.2, 25], "900 K": [0.026, 0.26, 2.6, 22]}, "second": {"300 K": [0.015, 0.15, 1.3, 6.3], "600 K": [0.0085, 0.084, 0.79, 6.7], "900 K": [0.0065, 0.065, 0.64, 6.6]}, "third": {"300 K": [0.0038, 0.038, 0.42, 5.5], "600 K": [0.0056, 0.056, 0.57, 5.0], "900 K": [0.0059, 0.059, 0.58, 4.8]}}, "fermi_level_below_the_valence_band_top_eV": {"300 K": [-0.11, -0.05, 0.01, 0.12], "600 K": [-0.29, -0.18, -0.05, 0.1], "900 K": [-0.5, -0.32, -0.14, 0.07]}, "conductivity_mass_in_electron_masses": {"300 K": [1.2, 1.2, 1.4, 2.1], "600 K": [1.8, 1.8, 1.9, 2.3], "900 K": [2.2, 2.2, 2.2, 2.5]}, "seebeck_mass_in_electron_masses": {"300 K": [1.9, 1.9, 2.0, 2.6], "600 K": [2.4, 2.4, 2.4, 2.6], "900 K": [2.5, 2.5, 2.5, 2.6]}, "highest_power_factor_over_relaxation_time_1e10_W_per_m_K2_s": {"300 K": 9.1, "600 K": 23, "900 K": 35}, "doping_at_that_power_factor_per_cm3": {"300 K": 3e+20, "600 K": 8e+20, "900 K": 1e+21}, "seebeck_coefficient_at_that_power_factor_microvolt_per_K": {"300 K": 124, "600 K": 150, "900 K": 177}, "gap_of_these_bands_eV": 2.68}, "ground_state": {"method": "r²SCAN+rVV10", "program": "dft", "energy_above_hull_meV_per_atom": 10, "magnetic_order": "none"}, "notes_on_the_results": {"notes": ["The bands are r²SCAN's, corrected by a fit to HSE06's own levels at 42 k-points. Near the edges the fit misses a point that is left out of it by about 4 meV, on average.", "The bands have a gap of 2.68 eV, against a gap of 2.13 eV in r²SCAN with spin–orbit coupling.", "Within 0.3 eV of their top, the valence bands have maxima at Γ (one valley), at Γ (one valley, 0.09 eV lower) and at Γ (one valley, 0.22 eV lower).", "The highest power factor is sought among the dopings of 10¹⁷ to 10²¹ per cm³ that give the coefficient the carriers' own sign, and leave the Fermi level within 0.5 eV of the gap. At 900 K it is still rising at one of those limits."]}, "run_times": {"this_property": ["r²SCAN single point, 2 runs (9 atoms): 7 s (48 k-points) and 14 s (189 k-points) on 4 vCPUs (AMD EPYC).", "r²SCAN single point with band energies, 3 runs (9 atoms, 48 k-points): from 7 s (bands at 15 k-points) to 14 s (bands at 89 k-points) on 4 vCPUs (AMD EPYC), summing to 29 s.", "r²SCAN+SOC single point with band energies, 6 runs (9 atoms, 48 k-points): from 9 s (bands at 11 k-points) to 36 s (bands at 133 k-points) on 16 vCPUs (AMD EPYC), summing to 1.8 min.", "Gaussian-process model of a hybrid's correction to the bands, 3 runs: 1 s each on 4 vCPUs (AMD EPYC), summing to 3 s.", "HSE06+SOC single point with band energies, 2 runs (9 atoms, 24 k-points, light settings): 73 s (bands at 18 k-points) and 81 s (bands at 13 k-points) on 16 vCPUs (AMD EPYC).", "BoltzTraP2, band interpolation and Boltzmann transport (9 atoms, 10 bands, 250 irreducible k-points): 4 s on 4 vCPUs (AMD EPYC).", "BoltzTraP2, band interpolation and search for valleys (9 atoms, 10 bands, 250 irreducible k-points): 3 s on 4 vCPUs (AMD EPYC).", "Together these used 74 vCPU-minutes."]}}